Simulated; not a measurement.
{"formula": "CaScAlSiO6", "space_group": "C2", "property": "electronic permittivity and Born charges", "method": {"name": "HSE06 perturbation theory, with the ions held, on the structure from r²SCAN", "program": "dft", "known_error": "In our tests of HSE06 on 19 crystals without moments, the electronic permittivity was typically 2% from the measured one, and at worst 35% too low."}, "notes": ["The indices and the reflectance, at normal incidence, hold well below the gap and above the vibrations, and the polarisability is by Clausius and Mossotti's relation. A single permittivity is a mean over directions, and the single index and the reflectance follow from the mean electronic permittivity. The principal indices are listed lowest first, and the birefringence is their spread.", "Tensors have x along a and y in the plane of a and b, and a Born tensor is that of the atom at its site's listed position, with a row for each direction of the field. An element's sites are numbered in the structure's order.", "The structure's stability wasn't tested in HSE06.", "The remaining notes are on the crystal's structure and ground state.", "The gap in r²SCAN is typically 20 to 30% too narrow, by our tests."], "structure": {"cell": {"a": 9.913, "b": 8.987, "c": 5.466, "beta": 106.07}, "sites": [["Ca", "2a", 0, 0, 0], ["Ca", "2b", 0, 0.3779, 0.5], ["Sc", "2a", 0, 0.5903, 0], ["Sc", "2b", 0, 0.7828, 0.5], ["Al", "4c", 0.2109, 0.094, 0.5172], ["Si", "4c", 0.2071, 0.2777, 0.0146], ["O", "4c", 0.1062, 0.5935, 0.3822], ["O", "4c", 0.121, 0.7755, 0.8963], ["O", "4c", 0.1291, 0.9283, 0.4081], ["O", "4c", 0.1386, 0.4386, 0.9254], ["O", "4c", 0.146, 0.1709, 0.7626], ["O", "4c", 0.1475, 0.2117, 0.2439]], "relaxed_in": "r²SCAN", "starting_structure": "a calculated one from the Alexandria database"}, "values": {"electronic_permittivity": 3.04, "refractive_index": 1.74, "principal_refractive_indices": [1.735, 1.745, 1.755], "birefringence": 0.02, "reflectance_below_the_gap": 0.074, "electronic_polarisability_Å3_per_formula_unit": 11.3, "electronic_permittivity_tensor": [[3.01, 0, 0.02], [0, 3.05, 0], [0.02, 0, 3.08]], "born_charges_e": [{"site": "Ca1", "mean": 2.4, "tensor": [[2.16, 0, 0.01], [0, 2.48, 0], [0.14, 0, 2.56]]}, {"site": "Ca2", "mean": 2.4, "tensor": [[2.19, 0, 0.03], [0, 2.45, 0], [0.02, 0, 2.57]]}, {"site": "Sc1", "mean": 3.67, "tensor": [[3.56, 0, -0.15], [0, 3.61, 0], [-0.06, 0, 3.85]]}, {"site": "Sc2", "mean": 3.56, "tensor": [[3.55, 0, -0.17], [0, 3.7, 0], [-0.4, 0, 3.43]]}, {"site": "Al", "mean": 2.79, "tensor": [[2.79, 0.34, 0.13], [0.12, 2.72, 0.15], [0.16, 0.01, 2.85]]}, {"site": "Si", "mean": 3.28, "tensor": [[3.41, -0.34, 0.15], [-0.2, 3.17, -0.22], [0.17, -0.08, 3.26]]}, {"site": "O1", "mean": -2.15, "tensor": [[-2.13, 0.24, -0.21], [0.17, -1.95, -0.2], [-0.16, -0.12, -2.37]]}, {"site": "O2", "mean": -2.04, "tensor": [[-2.43, -0.24, -0.31], [-0.23, -1.71, 0.14], [-0.3, 0.1, -1.97]]}, {"site": "O3", "mean": -2.09, "tensor": [[-2.09, -0.77, 0.04], [-0.72, -2.31, 0.13], [0.02, 0.17, -1.87]]}, {"site": "O4", "mean": -2.01, "tensor": [[-1.95, 0.79, -0.05], [0.79, -2.43, 0.06], [-0.07, 0.03, -1.65]]}, {"site": "O5", "mean": -1.9, "tensor": [[-1.62, 0.13, 0.13], [0.1, -1.84, -0.44], [0.1, -0.45, -2.24]]}, {"site": "O6", "mean": -1.9, "tensor": [[-1.71, -0.22, 0.26], [-0.16, -1.78, 0.41], [0.23, 0.42, -2.21]]}]}, "ground_state": {"method": "r²SCAN", "program": "dft", "energy_above_hull_meV_per_atom": 12, "magnetic_order": "none"}, "run_times": {"this_property": ["HSE06 single point (20 atoms, 12 k-points): 15 s on 16 vCPUs (AMD EPYC).", "HSE06 DFPT permittivity and Born charges with their ground state (20 atoms, 12 k-points, further k-points of its own for the field's response): 56 s on 16 vCPUs (AMD EPYC).", "Together these used 19 vCPU-minutes."]}}